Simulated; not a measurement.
{"formula": "TiNbPd2", "space_group": "P4/mmm", "property": "relaxed structure and formation energy", "method": {"name": "r²SCAN", "program": "dft", "known_error": "On alloys and other crystals with few anions or none in our tests, it missed measured formation enthalpies by 0.05 eV per atom and volumes by 1.5% on average. Its competing phases and elements may have used any of our builds. Put on one zero, their energies agreed within 0.13 meV per atom in nine of ten, but about one magnetic run in fifty ended in another state."}, "notes": ["A learned potential took the relaxation's first steps, and DFT finished it. No distortion of lower symmetry was looked for, except any that an order of spins or orbitals brings, so the crystal may be unstable against one.", "The hull is built from a list of measured and predicted phases of these elements, in the same method. Most of those were relaxed by a learned potential and then loosely by DFT, which in a few left the potential's cell as it was.", "In our tests the cohesive energies of 22 transition metals missed by 0.4 eV per atom on average, and a compound carries its elements' errors in proportion.", "The states at the Fermi level are averaged over about 0.1 eV.", "The formation energy is relative to ω-Ti (lower in r²SCAN than its usual form), bcc Nb and fcc Pd (ferromagnetic in r²SCAN, unlike the real metal; the moments lower that metal by about 10 meV per Pd atom).", "Our list of phases has no other structure of this formula, so none was compared."], "values": {"formation_energy_eV_per_atom": -0.38, "energy_above_hull_meV_per_atom": 110, "cohesive_energy_eV_per_atom": 5.21, "band_gap_eV": 0.0, "states_at_fermi_level_per_eV_per_atom": 1.04, "unenhanced_sommerfeld_coefficient_mJ_per_K2_per_mol_of_atoms": 2.45, "density_g_per_cm3": 9.36, "volume_Å3_per_atom": 15.68, "magnetic_order": "none", "dimensions_of_bonding": 3, "is_polar": false, "nearest_neighbours_Å": {"Pd–Pd": 2.79, "Ti–Nb": 2.79}, "neighbours": {"Ti": "4 Nb at 2.79 Å and 8 Pd at 2.82 Å [cuboctahedron]", "Nb": "4 Ti at 2.79 Å and 8 Pd at 2.82 Å [cuboctahedron]", "Pd": "4 Pd at 2.79 Å, 4 Ti at 2.82 Å and 4 Nb at 2.82 Å [cuboctahedron]"}, "shortest_distances_of_other_pairs_Å": {"Ti–Ti": 3.95, "Nb–Nb": 3.95}, "lowest_mixture_of_other_formulas": [{"formula": "TiPd2", "space_group": "Immm", "share_of_atoms": 0.6, "formation_energy_eV_per_atom": -0.649, "structure_is_from": "the Materials Project"}, {"formula": "Nb15Pd", "space_group": "Pm-3m", "share_of_atoms": 0.267, "formation_energy_eV_per_atom": -0.062, "structure_is_from": "our own calculations"}, {"formula": "Ti3Pd5", "space_group": "P4/mmm", "share_of_atoms": 0.133, "formation_energy_eV_per_atom": -0.63, "structure_is_from": "the Materials Project"}], "energy_above_that_mixture_meV_per_atom": 110}, "structure": {"cell": {"a": 3.951, "c": 4.018}, "sites": [["Ti", "1a", 0, 0, 0], ["Nb", "1c", 0.5, 0.5, 0], ["Pd", "2e", 0, 0.5, 0.5]], "relaxed_in": "r²SCAN", "before_relaxation": {"source": "a calculated one from the Alexandria database", "space_group": "P4/mmm", "cell": {"a": 3.959, "c": 4.085}, "sites": [["Ti", "1a", 0, 0, 0], ["Nb", "1c", 0.5, 0.5, 0], ["Pd", "2e", 0, 0.5, 0.5]]}}, "notes_on_the_results": {"notes": ["No lower state came from starting with parallel or opposed spins. The first, coarse run had moments, which died in the relaxation."]}, "run_times": {"relaxation_and_ground_state": ["The learned potential PET-MAD, first guess at the structure, which DFT may not use (4 atoms): 10 s on 4 vCPUs (AMD EPYC).", "r²SCAN single point, 17 runs: from 5 s (4 atoms, 490 k-points, light settings) to 53 s (8 atoms, 250 k-points, spin-polarised, light settings) on 4 vCPUs (Intel Xeon), summing to 4.8 min.", "r²SCAN relaxation, 2 runs (4 atoms, 588 k-points, spin-polarised, 4 steps): 15 to 16 s each on 4 vCPUs (Intel Xeon).", "r²SCAN relaxation (4 atoms, 3,168 k-points, 5 steps): 12 s on 16 vCPUs (Intel Xeon).", "r²SCAN single point with band energies (4 atoms, 686 k-points, bands at 307 k-points): 13 s on 4 vCPUs (Intel Xeon).", "Together these used 26 vCPU-minutes."]}}